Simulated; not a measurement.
{"formula": "AgAsTeO6", "space_group": "P-31c", "property": "spin–orbit splittings at the band edges", "method": {"name": "r²SCAN with spin–orbit coupling", "program": "dft", "known_error": "In our tests on 11 semiconductors with no atom heavier than tellurium, r²SCAN's split-off energies were typically 5% under the measured ones (in Carrier and Wei, arXiv:cond-mat/0403409), while its gaps are usually too narrow, and its spin splittings have had only one test against measurement (Sakano et al., arXiv:1205.3005)."}, "notes": ["The bands, and so the gap, were made self-consistent with spin–orbit coupling, with no atom moved.", "The crystal has an inversion, which with time reversal keeps every level twofold, so no band's spins are split.", "The remaining notes are on the crystal's structure and ground state.", "r²SCAN puts Cu's and Ag's filled d levels too high, so such a compound's gap is typically 0.8 to 1.5 eV too narrow, and can close."], "structure": {"cell": {"a": 5.023, "c": 10.606}, "sites": [["Ag", "2b", 0, 0, 0], ["As", "2c", "1/3", "2/3", 0.25], ["Te", "2d", "2/3", "1/3", 0.25], ["O", "12i", 0.0135, 0.3848, 0.1504]], "relaxed_in": "r²SCAN", "starting_structure": "a calculated one from the Alexandria database"}, "values": {"r²SCAN_gap_without_the_coupling_eV": 0.86, "r²SCAN_gap_with_the_coupling_eV": 0.81, "valence_top_at": "Γ", "conduction_bottom_at": "Γ", "valence_spin_splitting_meV": 0, "valence_spin_splitting_coefficient_α_eV_Å": 0, "conduction_spin_splitting_meV": 0, "conduction_spin_splitting_coefficient_α_eV_Å": 0}, "ground_state": {"method": "r²SCAN", "program": "dft", "energy_above_hull_meV_per_atom": 0, "magnetic_order": "none"}, "notes_on_the_results": {"notes": ["Without the coupling, neither edge is a threefold level that lies clear of the other bands, so no split-off energy is given."]}, "run_times": {"this_property": ["r²SCAN+SOC single point with band energies (18 atoms, 75 k-points, with a search for the band edges over many further k-points): 15 s on 16 vCPUs (AMD EPYC)."]}}